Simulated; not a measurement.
{"material": "amorphous Si₉₅Ca₅ oxynitride with 52% N", "nominal_atomic_percent": {"Ca": 1.96, "N": 31.59, "O": 29.16, "Si": 37.29}, "how_its_cells_were_made": "The learned potential PET-MAD-S 1.6 cooled 6 melts of about 102 atoms (starting temperature 3900 to 4200 K) at 86 to 92 K/ps, with its pressure corrected to DFT's, to 45% of their starting temperature, and then to 300 K in a few ps. VASP, in r²SCAN+rVV10 without spin, then relaxed each glass's atoms and volume at 0 K. Springs kept the hot anions from pairing. So fast a quench leaves more disorder than a real glass has, and the composition may really crystallise or unmix.", "cell": "Number 1 of 6. One cell's values scatter about the glass's.", "atoms_in_the_cell": {"Ca": 2, "N": 32, "O": 30, "Si": 38}, "structure": {"method": "A learned potential's quench, last relaxed in r²SCAN+rVV10 by our DFT code.", "cubic_cell_side_angstrom": 10.765, "positions_angstrom": {"Ca": [[1.13, 7.52, 7.95], [6.19, 10.1, 4.84]], "N": [[9.6, 2.32, 3.62], [3.22, 9.34, 8.43], [3.99, 1.92, 4.85], [2.51, 7.69, 10.56], [5.47, 0.94, 0.95], [1.61, 9.06, 2.2], [4.38, 6.49, 4.11], [7.83, 5.02, 0.49], [9.66, 5.29, 2.52], [1.53, 2.17, 4.69], [1.46, 6.44, 2.35], [2.99, 1.02, 7.18], [9.41, 7.42, 1.45], [6.59, 5.11, 8.6], [2.84, 1.0, 2.43], [3.18, 3.95, 3.12], [7.09, 1.14, 9.5], [2.55, 6.57, 6.37], [10.38, 5.23, 10.23], [7.38, 9.4, 0.96], [0.62, 9.85, 7.37], [5.6, 10.55, 7.44], [5.55, 2.63, 6.97], [8.64, 0.51, 7.72], [5.44, 5.17, 2.22], [2.34, 4.89, 0.45], [8.53, 3.39, 8.94], [6.85, 1.55, 4.66], [6.14, 3.38, 0.02], [2.32, 5.35, 8.78], [0.52, 10.63, 3.71], [10.59, 7.81, 4.09]], "O": [[4.62, 6.14, 10.08], [10.24, 1.05, 5.91], [4.01, 7.66, 1.83], [5.27, 10.16, 2.69], [4.5, 1.64, 9.3], [7.33, 3.27, 2.57], [7.39, 4.56, 6.21], [7.47, 9.26, 8.94], [2.4, 8.58, 4.65], [9.9, 1.32, 9.91], [7.83, 0.67, 2.44], [9.55, 5.54, 7.47], [0.43, 3.67, 8.48], [2.6, 3.7, 6.63], [1.28, 2.78, 10.61], [8.19, 8.85, 3.61], [8.46, 6.84, 5.43], [5.16, 9.06, 10.22], [5.5, 4.0, 4.67], [0.5, 0.6, 1.06], [1.61, 0.45, 9.46], [9.85, 4.59, 5.0], [4.66, 5.17, 7.05], [4.51, 8.62, 5.9], [6.92, 7.18, 10.16], [6.63, 7.44, 2.44], [5.42, 7.67, 8.03], [0.79, 3.74, 2.64], [9.1, 9.34, 5.97], [3.27, 10.16, 0.53]], "Si": [[0.05, 1.34, 4.46], [2.37, 7.71, 1.56], [4.13, 0.2, 1.67], [6.64, 4.22, 1.46], [3.02, 6.03, 10.18], [1.97, 4.75, 2.11], [8.8, 5.34, 6.0], [0.66, 1.33, 10.4], [9.84, 4.49, 8.72], [5.57, 2.46, 5.21], [9.11, 8.2, 4.83], [1.24, 4.28, 9.89], [1.4, 10.76, 2.21], [1.07, 8.99, 3.85], [4.67, 9.02, 7.49], [3.01, 5.17, 7.18], [6.75, 8.76, 10.29], [3.53, 9.05, 10.13], [8.65, 1.69, 9.0], [3.42, 7.43, 5.25], [10.13, 3.95, 3.47], [9.34, 5.69, 0.83], [5.84, 6.52, 9.12], [10.54, 6.78, 2.69], [4.65, 1.33, 7.71], [2.0, 10.6, 8.01], [2.66, 2.21, 5.99], [7.15, 10.69, 8.28], [4.56, 4.8, 3.66], [5.76, 1.82, 10.31], [7.89, 1.99, 3.43], [5.17, 6.82, 2.58], [6.05, 4.32, 7.17], [8.01, 8.22, 2.06], [9.93, 10.52, 6.83], [7.31, 4.21, 9.84], [2.87, 2.3, 3.59], [6.61, 10.71, 1.72]]}}, "density": {"method": "The volume that VASP's r²SCAN+rVV10 gave after the learned potential's quench.", "known_error": "It was 4% from the measured density (root mean square) in 45 oxide glasses and dense films.", "g_per_cm3": 2.76}, "thermal_conductivity": {"method": "Calculated by the harmonic theory of Allen and Feldman, in r²SCAN+rVV10 without spin, by our plane-wave PAW DFT code. That relaxed the cell's atoms again at its volume, to 0.003 eV/Å, and found its force constants by perturbation theory, at 500 eV and Γ. They were interpolated to 4×4×4 wavevectors, with the long-ranged forces of the Born charges. A mode's diffusivity sums its couplings to the others by the heat flux, and we gave that sum's delta function a Gaussian's standard deviation of 1.7 meV, which is four spacings of the lower half of the modes. The modes have Bose–Einstein statistics, and the structure is frozen at every temperature. Anharmonicity, the long free paths of sound waves, any electrons' heat and a film's interfaces are left out.", "known_error": "It usually reads low, and it failed its check on films. For about 55 bulk oxide glasses at room temperature, it gave a median 0.8 of the measured value, and 0.65 to 1.1 for eight in ten. About a quarter of those were measured as diffusivities, which we multiplied by our own heat capacities. For 19 oxide and nitride films the median was 0.8 too, but that range was 0.5 to 1.6, and it predicted the changes between one laboratory's films no better than assuming none. In–Zn and In–Ga–Zn oxides read 0.45 to 0.75, and no oxide of Hf or Zr could be checked. Other temperatures are nearly unchecked, and the cold values can be much lower still, as Si₃N₄'s was at 100 K.", "cautions": ["Some of these results are doubtful; see the notes after them."], "at_300_k_w_per_m_k": 1.18, "along_x_y_and_z_at_300_k_w_per_m_k": [1.11, 1.2, 1.23], "by_temperature_w_per_m_k": {"100 K": 0.457, "150 K": 0.717, "200 K": 0.916, "250 K": 1.07, "300 K": 1.18, "400 K": 1.34, "500 K": 1.44, "600 K": 1.5}, "notes_on_the_results": {"cautions": ["In this cell, halving or doubling the Gaussian changes the value at 100 K by 10%."]}}, "dielectric_response": {"method": "Perturbation theory in r²SCAN+rVV10 by our DFT code, on a shifted 2×2×2 mesh, with the ions' part from the harmonic modes at Γ. One soft mode can dominate that part in a cell.", "known_error": "These weren't themselves checked against measurements. In 356 oxide cells both constants were a median 2% above those of a method in VASP, whose static constant erred by about 25% against measured oxides. That one was 1.6 to 1.8 times too high for five of nine films with much La or Zr, and only 0.4 to 0.6 of the four highest measured constants, those of Nb₂O₅, SrTa₂O₆, LaLuO₃ and a bismuth borate.", "electronic_dielectric_constant": 3.13, "static_dielectric_constant": 6.73, "mean_born_charges_e": {"Ca": 2.39, "N": -2.24, "O": -1.89, "Si": 3.25}}, "run_times": ["r²SCAN+rVV10 relaxation, perturbation theory with a field and Allen–Feldman sums in our DFT code (102 atoms): 370 s on 16 vCPUs (AMD EPYC)."]}